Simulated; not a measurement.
{"material": "Pt₂Ge on AlAs(001)", "family": "semiconductors under one contact", "design": {"semiconductor": "AlAs", "face": "(001)", "contact": "Pt2Ge"}, "name": "Pt₂Ge on AlAs(001)", "semiconductor": "AlAs", "semiconductor_face": "(001)", "contact": "Pt2Ge", "contact_structure": "Fe₂P type", "contact_space_group": "P-62m", "spin": "none, so any magnetic order is left out", "terminating_element": null, "segregated_element": null, "method": "Periodic cells of alternating semiconductor and contact, each with two interfaces and its own orientation of the contact, which takes the strain. The learned potential PET-MAD chose each cell's endings and arrangement. Our DFT code then relaxed all but the semiconductor's middle in r²SCAN (PAW, 480 eV). A barrier joins r²SCAN's Fermi level to the bulk's HSE06 band edges through the electrostatic potential in that middle, with spin–orbit coupling in the valence edge. It and the interface energy are means of the cell's two interfaces. The interface energy is against the bulk semiconductor and the strained contact, whose strain energy is the learned potential's, at the chemical potentials given, which are in the middle of any range that is left free, and against the pure element for any added atoms. That with no reservoir has each cell at the potentials that favour it least, of those that the two crystals allow. A relaxation has settled once its forces are under 0.12 eV/Å and the next step promises under 0.03 eV, or once they are under 0.35 eV/Å and two steps have gained under 0.03 eV.", "check_against_measurements": {"summary": "The calculated electron barriers were compared with 84 published values, for cleanly laid metals and a few silicides on 16 semiconductors, and their difference between two semiconductors under one contact was 0.42 eV off (root mean square), or 0.38 eV without two partly finished cases. Diamond, SiC, GaN and ZnO were then set aside, as their barriers had been 0.6 to 1.2 eV off in separate checks of changing the contact, and on the other eleven it was 0.30 eV off, against 0.58 eV for predicting none, with barriers that were 0.16 eV too low on average, and nearly 0.4 eV on ZnS, ZnTe and CdTe. The difference between two contacts on one III–V crystal was worse than predicting none, and so was that between two nitrides or other such compounds on Si or Ge. On Ge, counting a later comparison, six of the seven contacts that were calculated under 0.35 eV measure 0.49 to 0.60. The ordered alloys, InAs, GaSb, AlSb, AlP, BP, BAs, BeTe, CdSe, the polar faces of CdS, compound contacts on any of these but Si and Ge, hole barriers, interface energies and the effect of changing the face are unchecked.", "properties": {"electron barrier": {"bar": "missed, with an error in a change of 0.42 eV, against a bar of 0.40 and 1.50 for predicting no change, once two partly finished cases are counted", "least_change_taken_as_resolved": "0.45 eV"}}, "failed": {"a barrier's change between two contacts on one III–V crystal": "an error in a change of 0.22 eV, against a bar of 0.40 and 0.17 for predicting no change", "a barrier's change between two nitrides or other such compounds on Si or Ge": "an error in a change of 0.36 eV, against a bar of 0.40 and 0.26 for predicting no change"}}, "notes": ["arsenic's chemical potential is against its layers as r²SCAN relaxed them, which lie much further apart than in grey arsenic", "every interface is clean and at 0 K; the search lets the outer 3 to 4 Å of each crystal mix, which for a reactive metal can take up most or all of the contact, as that may be only 11 Å thick", "the search is short and can miss the lowest arrangement, and the barriers have no image lowering or band bending", "the k-mesh is shifted to leave out the zone's centre, so states at a band's very edge aren't sampled; a negative barrier means that the Fermi level lies in the band, and its size is rough", "VASP supplied the band edges' small steps from the k-mesh to the true extrema, and the spin–orbit shift"], "caution": "Some of these results are doubtful; see the notes after them.", "electron_barrier_eV": 0.98, "hole_barrier_eV": 1.01, "hse06_band_gap_eV": 1.99, "interface_energy_J_per_m2": 0.1, "interface_energy_with_no_reservoir_J_per_m2": 0.67, "values_are": "means over the cells", "cells_without_a_result": 0, "barrier_standard_error_eV": 0.14, "barrier_standard_error_is": "from the 0.14 eV by which such a contact's cells usually scatter", "chemical_potentials_against_the_elements_eV": {"Al": -0.63, "As": -0.63, "Pt": -0.27, "Ge": -0.54}, "cells": [{"contact_face": "(10-10)", "contact_strains_percent": [6.9, -5.7], "area_angstrom2": 96.7, "formula": "Al56As48Ge28Pt63", "electron_barrier_eV": 0.98, "hole_barrier_eV": 1.01, "interface_energy_J_per_m2": 0.1, "rough_electron_barriers_at_the_semiconductors_upper_and_lower_faces_from_the_field_in_its_middle_eV": [0.89, 1.08], "k_mesh": [4, 2, 1], "largest_force_eV_per_angstrom": 0.052, "relaxation_settled": true, "thickest_mixed_layer_angstrom": 3.9, "contact_atoms": 91, "contact_atoms_over_3.6_angstrom_from_the_semiconductors": 47, "structure_from_the_learned_potential": {"lattice_angstrom": [[8.028, 0.0, 0.0], [0.0, 12.041, 0.0], [-0.121, -1.834, 39.272]], "species": ["Ge", "Ge", "Ge", "Ge", "Pt", "Pt", "Pt", "Pt", "Al", "Pt", "Pt", "Pt", "Pt", "Ge", "Al", "Pt", "Pt", "Pt", "Al", "Al", "Pt", "Al", "Pt", "Pt", "Al", "Al", "Pt", "Pt", "As", "Pt", "As", "As", "As", "As", "As", "Al", "Al", "Al", "Al", "Al", "Al", "As", "As", "As", "As", "As", "As", "Al", "Al", "Al", "Al", "Al", "Al", "As", "As", "As", "As", "As", "As", "Al", "Al", "Al", "Al", "Al", "Al", "As", "As", "As", "As", "As", "As", "Al", "Al", "Al", "Al", "Al", "Al", "As", "As", "As", "As", "As", "As", "Al", "Al", "Al", "Al", "Al", "Al", "As", "As", "As", "As", "As", "As", "Al", "Al", "Al", "Al", "Al", "Al", "As", "As", "As", "As", "As", "As", "Al", "Al", "Al", "Al", "Al", "Al", "As", "As", "As", "As", "As", "As", "Pt", "Pt", "Al", "Pt", "Pt", "Pt", "Al", "Pt", "Al", "Al", "Al", "Al", "Ge", "Al", "Pt", "Pt", "Pt", "Pt", "Pt", "Ge", "Pt", "Pt", "Pt", "Ge", "Ge", "Ge", "Ge", "Ge", "Pt", "Pt", "Pt", "Pt", "Ge", "Ge", "Ge", "Ge", "Pt", "Pt", "Pt", "Pt", "Pt", "Pt", "Pt", "Pt", "Ge", "Ge", "Ge", "Ge", "Pt", "Pt", "Pt", "Pt", "Pt", "Pt", "Pt", "Pt", "Ge", "Ge", "Ge", "Ge", "Pt", "Pt", "Pt", "Pt", "Pt", "Pt", "Pt", "Pt", "Ge", "Ge", "Ge", "Ge", "Pt", "Pt", "Pt", "Pt"], "cartesian_positions_angstrom": [[7.398, 10.286, -16.514], [1.095, 6.952, -16.34], [4.908, 0.941, -16.625], [2.672, 3.763, -16.326], [1.665, 11.321, -15.982], [4.003, 5.669, -15.42], [3.954, 9.79, -15.296], [5.725, 3.219, -15.45], [6.612, 5.663, -15.353], [7.197, 0.626, -15.52], [0.508, 3.352, -15.186], [6.415, 8.651, -15.037], [1.196, 8.959, -14.635], [1.714, 1.212, -14.47], [3.209, 7.636, -14.112], [4.338, 0.545, -14.308], [0.718, 6.272, -14.005], [3.182, 3.111, -13.951], [6.096, 10.832, -13.955], [2.638, 10.726, -13.388], [5.448, 6.75, -13.319], [6.383, 1.721, -13.303], [6.785, 4.27, -13.162], [0.275, 11.854, -13.034], [7.549, 8.199, -12.824], [1.124, 3.791, -12.722], [4.668, 9.218, -12.544], [2.99, 5.442, -12.505], [4.658, 3.71, -12.04], [4.205, 1.376, -11.603], [7.742, 5.986, -11.459], [0.258, 1.773, -11.361], [7.946, 10.087, -11.31], [4.093, 7.175, -11.153], [3.806, 10.999, -11.072], [1.926, 5.882, -10.232], [6.012, 1.846, -10.025], [2.389, 1.814, -9.954], [5.899, 10.099, -9.962], [1.882, 10.1, -9.796], [5.891, 6.118, -9.838], [2.056, 3.953, -8.668], [1.989, 7.927, -8.636], [6.008, 3.96, -8.634], [6.035, 8.125, -8.464], [6.039, -0.004, -8.425], [1.959, 12.05, -8.343], [0.025, 4.011, -7.21], [4.018, 4.002, -7.154], [3.978, 8.004, -7.127], [0.036, 8.039, -7.099], [4.019, 12.025, -7.036], [7.992, 0.038, -6.989], [4.012, 2.022, -5.676], [4.013, 6.0, -5.702], [4.006, 9.995, -5.668], [8.021, 2.077, -5.667], [8.033, 6.0, -5.722], [8.039, 10.028, -5.654], [6.021, 10.034, -4.257], [6.021, 2.007, -4.257], [6.021, 6.021, -4.257], [2.007, 10.034, -4.257], [2.007, 2.007, -4.257], [2.007, 6.021, -4.257], [6.021, 0.0, -2.838], [6.021, 4.014, -2.838], [6.021, 8.028, -2.838], [2.007, 12.041, -2.838], [2.007, 4.014, -2.838], [2.007, 8.028, -2.838], [0.0, 8.028, -1.419], [0.0, 0.0, -1.419], [0.0, 4.014, -1.419], [4.014, 8.028, -1.419], [4.014, 0.0, -1.419], [4.014, 4.014, -1.419], [0.0, 10.034, 0.0], [0.0, 2.007, 0.0], [0.0, 6.021, 0.0], [4.014, 10.034, 0.0], [4.014, 2.007, 0.0], [4.014, 6.021, 0.0], [2.007, 6.021, 1.419], [2.007, 10.034, 1.419], [2.007, 2.007, 1.419], [6.021, 6.021, 1.419], [6.021, 10.034, 1.419], [6.021, 2.007, 1.419], [2.007, 8.028, 2.838], [2.007, 0.0, 2.838], [2.007, 4.014, 2.838], [6.021, 8.028, 2.838], [6.021, 0.0, 2.838], [6.021, 4.014, 2.838], [4.014, 4.014, 4.257], [4.014, 8.028, 4.257], [4.014, 0.0, 4.257], [8.028, 4.014, 4.257], [8.028, 8.028, 4.257], [8.028, 0.0, 4.257], [4.014, 6.008, 5.711], [4.018, 10.039, 5.722], [4.072, 2.016, 5.655], [7.969, 6.001, 5.684], [8.041, 10.051, 5.686], [8.02, 2.003, 5.684], [1.951, 6.174, 7.028], [2.058, 1.933, 6.995], [1.994, 10.138, 7.129], [6.052, 9.99, 7.121], [6.033, 1.963, 7.15], [6.008, 6.01, 7.204], [6.119, 8.034, 8.566], [1.917, 8.187, 8.564], [6.118, 11.984, 8.53], [5.834, 3.938, 8.605], [2.252, 0.079, 8.611], [1.69, 3.448, 8.887], [2.018, 5.808, 9.45], [4.037, 7.978, 9.888], [3.781, 4.166, 10.088], [4.226, 0.073, 10.09], [0.013, 7.868, 10.192], [7.646, 3.068, 10.125], [7.728, 0.461, 10.35], [1.86, 1.48, 10.709], [0.158, 5.463, 11.168], [4.385, 9.94, 11.27], [5.605, 2.043, 11.28], [5.887, 7.217, 11.425], [7.653, 9.866, 11.623], [2.105, 8.144, 11.508], [5.902, 4.595, 11.505], [2.043, 10.817, 11.799], [3.583, 6.064, 11.861], [6.091, 11.854, 12.217], [3.57, 3.09, 12.364], [3.601, 0.609, 12.62], [0.029, 7.549, 12.989], [0.753, 3.326, 12.76], [5.772, 9.138, 13.182], [1.675, 5.725, 13.307], [7.896, 1.048, 13.559], [4.451, 7.022, 13.959], [5.523, 3.894, 13.786], [1.778, 9.741, 13.948], [3.796, 3.153, 15.456], [6.055, 0.224, 15.12], [2.667, 5.822, 15.576], [7.83, 9.298, 15.355], [7.576, 6.831, 15.325], [1.455, 3.668, 15.083], [5.407, 9.981, 15.564], [3.526, 0.784, 15.183], [5.508, 5.521, 15.605], [7.105, 2.831, 15.297], [3.375, 8.646, 15.434], [1.212, 11.824, 15.264], [8.209, 4.989, 16.824], [1.436, 2.027, 16.967], [5.853, 7.89, 17.006], [3.522, 11.042, 16.947], [6.218, 3.756, 17.672], [7.444, 0.763, 17.251], [3.587, 7.116, 17.653], [1.265, 10.122, 17.331], [1.175, 7.6, 17.309], [3.818, 4.602, 17.786], [6.751, 10.485, 17.721], [5.057, 1.595, 17.419], [6.368, 5.858, 19.14], [8.327, 3.455, 19.274], [4.302, 9.048, 19.183], [2.065, 0.247, 19.019], [0.834, 5.876, 19.175], [2.688, 2.688, 19.069], [6.71, 8.283, 19.299], [4.452, 11.583, 19.187], [3.156, 6.256, 19.956], [5.033, 3.293, 19.894], [0.848, 9.368, 19.62], [6.619, 0.569, 19.616], [7.046, 4.551, 21.553], [0.873, 1.439, 21.159], [5.47, 7.287, 21.432], [2.965, 10.57, 21.065], [3.143, 8.195, 21.605], [4.626, 5.004, 21.787], [0.57, 11.125, 21.478], [6.588, 2.102, 21.629], [0.881, 7.152, 21.433], [2.433, 3.881, 21.366], [6.399, 10.113, 21.058], [4.194, 1.09, 21.341]]}, "structure_relaxed_in_r2scan": {"lattice_angstrom": [[8.028, 0.0, 0.0], [0.0, 12.041, 0.0], [-0.101, -1.806, 39.33]], "species": ["Ge", "Ge", "Ge", "Ge", "Pt", "Pt", "Pt", "Pt", "Al", "Pt", "Pt", "Pt", "Pt", "Ge", "Al", "Pt", "Pt", "Pt", "Al", "Al", "Pt", "Al", "Pt", "Pt", "Al", "Al", "Pt", "Pt", "As", "Pt", "As", "As", "As", "As", "As", "Al", "Al", "Al", "Al", "Al", "Al", "As", "As", "As", "As", "As", "As", "Al", "Al", "Al", "Al", "Al", "Al", "As", "As", "As", "As", "As", "As", "Al", "Al", "Al", "Al", "Al", "Al", "As", "As", "As", "As", "As", "As", "Al", "Al", "Al", "Al", "Al", "Al", "As", "As", "As", "As", "As", "As", "Al", "Al", "Al", "Al", "Al", "Al", "As", "As", "As", "As", "As", "As", "Al", "Al", "Al", "Al", "Al", "Al", "As", "As", "As", "As", "As", "As", "Al", "Al", "Al", "Al", "Al", "Al", "As", "As", "As", "As", "As", "As", "Pt", "Pt", "Al", "Pt", "Pt", "Pt", "Al", "Pt", "Al", "Al", "Al", "Al", "Ge", "Al", "Pt", "Pt", "Pt", "Pt", "Pt", "Ge", "Pt", "Pt", "Pt", "Ge", "Ge", "Ge", "Ge", "Ge", "Pt", "Pt", "Pt", "Pt", "Ge", "Ge", "Ge", "Ge", "Pt", "Pt", "Pt", "Pt", "Pt", "Pt", "Pt", "Pt", "Ge", "Ge", "Ge", "Ge", "Pt", "Pt", "Pt", "Pt", "Pt", "Pt", "Pt", "Pt", "Ge", "Ge", "Ge", "Ge", "Pt", "Pt", "Pt", "Pt", "Pt", "Pt", "Pt", "Pt", "Ge", "Ge", "Ge", "Ge", "Pt", "Pt", "Pt", "Pt"], "cartesian_positions_angstrom": [[7.355, 10.254, -16.498], [1.027, 6.99, -16.449], [4.821, 0.853, -16.652], [2.603, 3.77, -16.436], [1.588, 11.305, -16.006], [3.968, 5.678, -15.536], [3.906, 9.808, -15.327], [5.709, 3.247, -15.48], [6.558, 5.642, -15.447], [7.139, 0.596, -15.532], [0.473, 3.279, -15.201], [6.37, 8.764, -14.945], [1.158, 8.964, -14.648], [1.723, 1.161, -14.489], [3.163, 7.608, -14.221], [4.392, 0.593, -14.293], [0.617, 6.295, -14.092], [3.11, 3.134, -14.089], [6.054, 10.864, -13.824], [2.646, 10.75, -13.428], [5.405, 6.749, -13.438], [6.504, 1.782, -13.364], [6.754, 4.337, -13.194], [0.29, 11.808, -13.032], [7.564, 8.177, -12.812], [1.061, 3.756, -12.756], [4.499, 9.169, -12.564], [2.954, 5.398, -12.584], [4.619, 3.604, -12.211], [4.266, 1.316, -11.546], [7.786, 5.976, -11.459], [0.331, 1.754, -11.358], [7.89, 10.06, -11.296], [4.157, 7.065, -11.203], [3.806, 10.95, -11.034], [1.988, 5.878, -10.269], [6.095, 1.882, -10.034], [2.408, 1.784, -9.936], [5.903, 10.162, -9.878], [1.844, 10.094, -9.796], [5.954, 6.112, -9.822], [2.091, 3.952, -8.679], [1.989, 7.919, -8.649], [6.044, 3.969, -8.619], [6.028, 8.131, -8.458], [6.062, 0.056, -8.392], [1.967, 12.033, -8.321], [0.059, 4.02, -7.208], [4.039, 4.004, -7.156], [3.967, 8.006, -7.128], [0.042, 8.043, -7.104], [4.028, 12.03, -7.022], [8.012, 0.046, -6.957], [4.013, 2.03, -5.669], [4.014, 6.001, -5.701], [4.01, 9.996, -5.665], [8.029, 2.092, -5.654], [8.037, 6.008, -5.718], [8.038, 10.024, -5.646], [6.021, 10.034, -4.257], [6.021, 2.007, -4.257], [6.021, 6.021, -4.257], [2.007, 10.034, -4.257], [2.007, 2.007, -4.257], [2.007, 6.021, -4.257], [6.021, 0.0, -2.838], [6.021, 4.014, -2.838], [6.021, 8.028, -2.838], [2.007, 12.041, -2.838], [2.007, 4.014, -2.838], [2.007, 8.028, -2.838], [0.0, 8.028, -1.419], [0.0, 0.0, -1.419], [0.0, 4.014, -1.419], [4.014, 8.028, -1.419], [4.014, 0.0, -1.419], [4.014, 4.014, -1.419], [0.0, 10.034, 0.0], [0.0, 2.007, 0.0], [0.0, 6.021, 0.0], [4.014, 10.034, 0.0], [4.014, 2.007, 0.0], [4.014, 6.021, 0.0], [2.007, 6.021, 1.419], [2.007, 10.034, 1.419], [2.007, 2.007, 1.419], [6.021, 6.021, 1.419], [6.021, 10.034, 1.419], [6.021, 2.007, 1.419], [2.007, 8.028, 2.838], [2.007, 0.0, 2.838], [2.007, 4.014, 2.838], [6.021, 8.028, 2.838], [6.021, 0.0, 2.838], [6.021, 4.014, 2.838], [4.014, 4.014, 4.257], [4.014, 8.028, 4.257], [4.014, 0.0, 4.257], [8.028, 4.014, 4.257], [8.028, 8.028, 4.257], [8.028, 0.0, 4.257], [4.024, 6.004, 5.704], [4.02, 10.043, 5.721], [4.081, 2.006, 5.641], [7.98, 6.002, 5.689], [8.036, 10.049, 5.681], [8.016, 2.001, 5.685], [1.974, 6.13, 7.043], [2.068, 1.924, 6.979], [1.99, 10.126, 7.128], [6.052, 10.007, 7.131], [6.024, 1.943, 7.162], [6.011, 5.972, 7.2], [6.128, 8.021, 8.533], [1.945, 8.15, 8.531], [6.17, 11.977, 8.572], [5.812, 3.914, 8.579], [2.282, 0.078, 8.588], [1.71, 3.429, 8.878], [1.972, 5.758, 9.462], [4.06, 7.931, 9.847], [3.825, 4.221, 10.081], [4.226, 0.081, 10.076], [0.008, 7.854, 10.137], [7.639, 3.12, 10.117], [7.72, 0.544, 10.43], [1.894, 1.516, 10.665], [0.151, 5.488, 11.237], [4.411, 9.918, 11.198], [5.613, 2.106, 11.326], [5.905, 7.225, 11.374], [7.71, 9.884, 11.515], [2.113, 8.13, 11.448], [5.905, 4.62, 11.592], [2.071, 10.777, 11.731], [3.579, 6.088, 11.867], [6.073, 11.937, 12.249], [3.537, 3.139, 12.344], [3.548, 0.657, 12.571], [0.068, 7.502, 12.943], [0.766, 3.327, 12.764], [5.89, 9.201, 13.043], [1.722, 5.737, 13.363], [7.906, 1.041, 13.596], [4.482, 7.14, 13.889], [5.466, 3.885, 13.846], [1.81, 9.813, 13.934], [3.781, 3.165, 15.556], [6.107, 0.136, 15.143], [2.666, 5.784, 15.662], [7.808, 9.348, 15.255], [7.505, 6.89, 15.27], [1.439, 3.684, 15.099], [5.355, 9.902, 15.464], [3.646, 0.774, 15.165], [5.422, 5.615, 15.557], [7.127, 2.818, 15.284], [3.31, 8.607, 15.426], [1.324, 11.858, 15.238], [8.14, 5.073, 16.792], [1.456, 2.048, 16.956], [5.795, 7.91, 17.044], [3.602, 11.022, 16.971], [6.284, 3.733, 17.694], [7.489, 0.77, 17.294], [3.482, 7.217, 17.671], [1.252, 10.227, 17.27], [1.072, 7.712, 17.246], [3.987, 4.746, 17.868], [6.733, 10.507, 17.642], [5.123, 1.57, 17.395], [6.392, 5.889, 19.178], [8.449, 3.598, 19.251], [4.255, 9.102, 19.193], [1.947, 0.21, 18.958], [0.874, 6.012, 19.118], [2.729, 2.674, 19.02], [6.635, 8.308, 19.334], [4.341, 11.641, 19.244], [3.168, 6.313, 19.976], [5.041, 3.17, 19.84], [0.724, 9.451, 19.545], [6.568, 0.459, 19.638], [7.026, 4.466, 21.512], [0.856, 1.45, 21.12], [5.434, 7.288, 21.497], [2.89, 10.551, 21.074], [3.101, 8.189, 21.644], [4.635, 4.984, 21.726], [0.504, 11.145, 21.431], [6.601, 2.048, 21.645], [0.836, 7.214, 21.39], [2.407, 3.916, 21.351], [6.35, 10.065, 21.138], [4.226, 1.06, 21.416]]}}], "notes_on_the_results": {"notes": ["in its cell the two crystals have mixed, so the interface isn't abrupt: the barrier there is that of the mixed layer found, and not of the contact's own crystal and face, and the interface energy includes the heat of that reaction, as far as this thin cell and short search let it go", "the search could add or remove atoms at the chemical potentials given, as if from a reservoir, and the interface energy includes what that gained; had the two crystals been their only source, with pure elements left over, the same cells would give 0.67 J/m², or less if those elements reacted in turn"]}, "run_times": ["structure search with the learned potential PET-MAD (195 atoms): 777 s on 16 vCPUs (AMD EPYC).", "r²SCAN relaxation in our DFT code (195 atoms): 355 s on 16 vCPUs (AMD EPYC).", "r²SCAN single point in our DFT code (195 atoms): 281 s on 60 vCPUs (AMD EPYC)."]}